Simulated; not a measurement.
{"formula": "K3SbO3", "space_group": "P2_13", "property": "effective masses", "method": {"name": "r²SCAN without spin–orbit coupling or phonons, as the bare bands' conductivity masses, averaged over each edge's carriers at 300 K", "program": "The DFT code and BoltzTraP2 26.3.1", "known_error": "We have no test on bands as narrow as its holes', whose masses depend strongly on the functional, and whose real carriers often hop as small polarons, while in our tests the electrons' masses of 12 semiconductors were 8% off HSE06's."}, "notes": ["The distance to the next band is the least at one k-point, among the states within 0.1 eV of the edge.", "Spin–orbit coupling on its heavy atoms can change the masses markedly.", "Coordinates of k are in the reciprocal axes of the conventional cell.", "The remaining notes are on the crystal's structure and ground state.", "The gap in r²SCAN is typically 20 to 30% too narrow, by our tests."], "values": {"electron_mass_mₑ": 2.0, "electron_density_of_states_mass_mₑ": 5.1, "effective_density_of_conduction_states_at_300_K_per_cm3": 2.9e+20, "conduction_bottom_at": "near k = (0.47, 0.47, 0.4)", "distance_to_the_next_conduction_band_eV": 0.0, "hole_mass_mₑ": 17, "hole_density_of_states_mass_mₑ": 28, "effective_density_of_valence_states_at_300_K_per_cm3": 3.8e+21, "valence_top_at": "near k = (0.47, 0.47, 0.4)", "distance_to_the_next_valence_band_eV": 0.0}, "structure": {"cell": {"a": 8.36}, "sites": [["K", "4a", 0.0238, 0.0238, 0.0238], ["K", "4a", 0.284, 0.284, 0.284], ["K", "4a", 0.7893, 0.7893, 0.7893], ["Sb", "4a", 0.5141, 0.5141, 0.5141], ["O", "12b", 0.0054, 0.2138, 0.4416]], "relaxed_in": "r²SCAN", "starting_structure": "a measured one from the Crystallography Open Database"}, "ground_state": {"method": "r²SCAN", "program": "dft", "energy_above_hull_meV_per_atom": 0, "magnetic_order": "none"}, "notes_on_the_results": {"notes": ["Two bands meet at the conduction bottom.", "The remaining notes are on the crystal's structure and ground state.", "An estimate puts this formula's other structure higher. It rests on a stored DFT result in the DFT code's r²SCAN+rVV10, shifted by a fit to the scale of the DFT code's r²SCAN. Only the shift depends on a structure that a learned potential relaxed."]}, "run_times": {"this_property": ["r²SCAN single point with band energies, 5 runs (28 atoms, 3×3×3 k-mesh): from 13 s (bands at 11 k-points) to 1.8 min (bands at 320 k-points) on 16 vCPUs (AMD EPYC), summing to 5.8 min.", "r²SCAN single point with band energies, 2 runs (28 atoms, 3×3×3 k-mesh): 19 s (bands at 2 k-points) and 22 s (bands at 3 k-points) on 4 vCPUs (AMD EPYC).", "BoltzTraP2, band interpolation and Boltzmann transport (28 atoms, 8 bands, 243 irreducible k-points): 7 s on 4 vCPUs (Intel Xeon).", "Together these used 96 vCPU-minutes."]}}